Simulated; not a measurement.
{"formula": "Y6Co2Ga", "space_group": "Immm", "property": "dilute substitutional solute", "of": {"solute": "Cu"}, "method": {"name": "r²SCAN supercell, relaxed in a fixed cell and corrected for its strain", "program": "dft", "known_error": "In pure non-magnetic metals, plain r²SCAN missed 22 measured heats of solution by 0.13 eV on average and up to 0.5, 32 changes of volume by 0.6 Å³ and up to 3.8, with transition metals' the worst, and 18 bindings with a vacancy by 0.07 eV and up to 0.2, and all three heats at saturation were 0.3 to 0.7 eV too high; no compound was checked; no magnet was checked in this functional."}, "notes": ["One atom of Cu took the place of one of Ga or Co or Y in an antiferromagnetic supercell of 72 atoms that repeats every 13.5 Å, and the atoms were relaxed in the fixed cell. Each of seven unlike sites was calculated.", "An element's sites are numbered in the order in which the structure lists them.", "The remaining notes are on the crystal's structure and ground state.", "r²SCAN puts the magnetic metals Cr, Fe and Co too low in energy beside many of their compounds, so one that has been made can seem unstable, most of all where that element is among its competing phases.", "r²SCAN can give a metal moments that are too large, or that the real one lacks, and can choose the wrong order."], "caution": "The crystal's structure or ground state is in some doubt; see the notes after the results.", "structure": {"cell": {"a": 9.421, "b": 9.618, "c": 9.881}, "sites": [["Y", "8l", 0, 0.2955, 0.2276], ["Y", "8m", 0.2021, 0, 0.1803], ["Y", "8n", 0.2847, 0.3173, 0], ["Co", "4g", 0, 0.1174, 0], ["Co", "4i", 0, 0, 0.3907], ["Ga", "2b", 0, 0.5, 0.5], ["Ga", "2d", 0.5, 0, 0.5]], "relaxed_in": "r²SCAN", "starting_structure": "a calculated one from the Materials Project"}, "values": {"replaces": "Ga", "site": ["Ga", "2d", 0.5, 0, 0.5], "heat_of_solution_from_its_element_eV": -0.61, "chemical_potential_of_the_replaced_atom_for_that_heat_from_its_element_eV": -1.67, "heat_of_solution_at_saturation_eV": -0.12, "change_of_volume_Å3_per_solute_atom": -3.4}, "ground_state": {"method": "r²SCAN", "program": "dft", "energy_above_hull_meV_per_atom": 19, "magnetic_order": "antiferromagnetic", "kind_of_order_is_decided_in_this_method": false}, "notes_on_the_results": {"notes": ["Its heat of solution on Ga2 is −0.61 eV, counted from fcc Cu (space group Fm-3m), so dissolving it gives off heat. That is for the growth of the host that favours the solute most, with a chemical potential, counted from the element at 0 K, of −1.67 eV for Ga, in equilibrium with elemental Y, solid YCo from the Materials Project and solid Y₈CoGa₃ (structure by analogy). The heat would be −0.39 eV on Co1, −0.28 eV on Co2, 0.10 eV on Ga1, 0.97 eV on Y1, 1.14 eV on Y2 and 1.35 eV on Y3, in the growth that favours each. At saturation the heat on Ga2 is −0.12 eV, with chemical potentials, counted from the elements at 0 K, of −0.48 eV for Cu and −1.67 eV for Ga, in equilibrium with elemental Y, solid YCo from the Materials Project, solid Y₈CoGa₃ (structure by analogy) and solid YCu from the Materials Project. That heat depends on how stable solid Y₈CoGa₃ really is, for which only a predicted structure was used. With little or no cost even then, it may dissolve far beyond the dilute limit, or form a compound that isn't listed.", "With the Cu on Ga2, relaxing moves the nearest atoms: 8 Y by between 0.26 Å inwards and 0.23 Å outwards. The Cu ends 0.24 Å off the site, and as nearest neighbours has 8 Y at 2.89 to 3.57 Å and 1 Co at 3.24 Å. By the cell's stress and the host's bulk modulus, each atom of Cu would shrink the crystal by 3.4 Å³, or 14% of a mean atom's volume. The solute is set against the supercell relaxed without it, which lies 0.14 eV under the undistorted crystal. The Cu has next to no moment.", "On Co1 the Cu would change the volume by +1.8 Å³, and has 1 Co at 2.47 Å and 2 Y at 2.86 Å. On Co2 it would change the volume by +2.5 Å³, and has 1 Co at 2.31 Å. On Ga1 it would change the volume by −2.7 Å³, and has 12 Y at 3.14 to 3.90 Å. On Y1 it would change the volume by −17.1 Å³, and has 2 Co at 2.55 to 2.79 Å, 2 Ga at 2.75 to 3.64 Å and 8 Y at 3.09 to 3.59 Å.", "No site between the atoms was calculated. Each cell was relaxed again after the Cu had been pushed 0.3 Å off its place, so that no symmetry could hold it. That lowered the cell's energy by 0.16 eV for the lone Cu on Ga2, 0.14 eV for the lone Cu on Co2, 0.21 eV for the lone Cu on Ga1 and 0.16 eV for the lone Cu on Y2, and the results above are for those forms. A lower form may still have been missed. Zero-point motion and the entropy of vibrations are left out.", "The remaining notes are on the crystal's structure and ground state.", "The magnetic order is undecided, since the lowest states are too close to rank with confidence."]}, "run_times": {"this_property": ["Choice of a supercell: 1 s on 16 vCPUs (AMD EPYC).", "r²SCAN single point, 35 runs (spin-polarised): from 52 s (72 atoms, 2×2×2 k-mesh) to 30 min (72 atoms, 72 k-points) on 16 vCPUs, summing to 4.2 h.", "r²SCAN single point, 8 runs (72 atoms, 72 k-points, spin-polarised): 14 to 24 min each on 32 vCPUs (Intel Xeon), summing to 2.6 h.", "r²SCAN relaxation in a fixed cell, 25 runs (72 atoms, 2×2×2 k-mesh, spin-polarised): from 97 s (4 steps) to 12 min (8 steps) on 16 vCPUs, summing to 2.4 h.", "Together these used 188 vCPU-hours.", "Its runs, timed or not, include those on the perfect crystal, but not any shared ones behind its elements' energies and its competing phases."]}}